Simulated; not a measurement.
{"formula": "Y2Co2Zn", "space_group": "Immm", "property": "orbital make-up of the electronic states", "method": {"name": "r²SCAN, with Löwdin's projections of the states", "program": "our DFT code", "known_error": "In our tests on 61 crystals, our DFT code and VASP agreed within 0.05 eV on a centre and 1 point on a share nine times in ten, but another choice of orbitals often changes a share by 10 to 60% of itself, and typically moves a centre by 0.1 eV, or by 0.3 for an early metal's d and 0.7 for a metal's p."}, "notes": ["Our DFT code projects the states on free atoms' orbitals, made orthogonal by Löwdin's method, and our own script averages over energy, so counts and shares are approximate.", "A shell's centre is the mean energy of the middle 80% of its filled states, over all its element's atoms, and its marks are the means around their 10% and 90% points. Its count includes its share of the bonds, so a formally empty shell has one too.", "In our tests against measurement (in arXiv:1505.05245 and arXiv:2007.11150), r²SCAN put the d states of Zn and Cd 1.6 to 3.2 eV too high.", "Energies are from the Fermi level, and states are counted down to −12 eV, or −17 for Y 4d and Zn 3d. A shell may have gaps between its marks, so its centre is a mean and needn't be a level. Weight in a distant band can pull a mark far out, and the centre too.", "Densities of states are of both spins, and are converged to about 5%, except beside narrow peaks and in dips. Those at the Fermi level are averaged over about 0.1 eV, so beside a steep edge they take in its tail.", "The rest of the states lies in shells that aren't named, such as most elements' outer s, or in no orbital, as between the atoms. Most metals' empty p shells aren't projected on, so their neighbours' counts and shares take in part of that weight.", "The d shell of Y is wide enough to take in part of the neighbours' states, so its weight in the filled states and at the Fermi level can be too high.", "The remaining notes are on the crystal's structure and ground state.", "r²SCAN puts the magnetic metals Cr, Fe and Co too low in energy beside many of their compounds, so one that has been made can seem unstable, most of all where that element is among its competing phases.", "r²SCAN can give a metal moments that are too large, or that the real one lacks, and can choose the wrong order."], "structure": {"cell": {"a": 4.35, "b": 4.923, "c": 8.695}, "sites": [["Y", "4i", 0, 0, 0.3062], ["Co", "4g", 0, 0.2591, 0], ["Zn", "2b", 0, 0.5, 0.5]], "relaxed_in": "r²SCAN", "starting_structure": "a calculated one, made by putting other elements into a structure from the Materials Project or the Crystallography Open Database and relaxing it with the learned potential PET-OMat"}, "values": {"filled_shells": {"Y 4d": {"electrons_per_atom": 2.3, "centre_eV": -1.99, "lower_mark_eV": -4.6, "upper_mark_eV": -0.4}, "Co 3d": {"electrons_per_atom": 7.9, "centre_eV": -2.02, "lower_mark_eV": -3.4, "upper_mark_eV": -0.8}, "Zn 3d": {"electrons_per_atom": 9.9, "centre_eV": -7.3, "lower_mark_eV": -7.4, "upper_mark_eV": -7.2}}, "states_at_the_fermi_level_per_eV_per_atom": 0.56, "mean_states_per_eV_per_atom_in_ranges_from_the_fermi_level": {"−1.5 to 0 eV": 1.0, "−0.3 to 0 eV": 0.52, "0 to 0.3 eV": 0.52, "0 to 1.5 eV": 0.95}, "shares_at_the_fermi_level_percent": {"Y 4d": 42, "Co 3d": 27, "the rest": 31}, "states_at_the_fermi_level_per_eV_per_atom_of_its_element": {"Y 4d": 0.6, "Co 3d": 0.37, "Zn 3d": 0.01}}, "ground_state": {"method": "r²SCAN", "program": "our DFT code", "energy_above_hull_meV_per_atom": 55, "magnetic_order": "ferromagnetic"}, "notes_on_the_results": {"notes": ["Within 1.5 eV of the Fermi level the density of states, per eV and atom and averaged over about 0.1 eV, is highest (1.63) at −0.90 eV. Within 1.5 eV of the Fermi level it is lowest (0.46) at +0.30 eV."]}, "run_times": {"this_property": ["Our DFT code, r²SCAN single point with density of states (5 atoms, 9×9×9 k-mesh, 17×17×17 k-mesh for the density of states, spin-polarised): 67 s on 16 vCPUs (Intel Xeon)."]}}